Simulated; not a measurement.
{"property": "core-level binding energies and their shifts (XPS)", "surface": "β-Si₃N₄(0001) with 6.0 NH₂ and 6.0 NH per nm²", "species": "TiI4 (titanium tetraiodide), adsorbed whole. Its Ti is bonded to 1 N of the surface. It accepts 4 hydrogen bonds. Within the slab 1 N–H bond opened and 1 N–H bond formed.", "structure_from": "r²SCAN+rVV10 in our DFT code relaxed it, after a search with a learned potential. It's the lowest structure found in which the adsorbate stays whole, and its reactions, which may lead lower, weren't searched for. In that functional it lies at -0.86 eV from the clean slab and the free adsorbate.", "series": ["Core levels after adsorption of compounds of Ti on β-Si₃N₄(0001) with 6.0 NH₂ and 6.0 NH per nm², changing the ligands", "Core levels after adsorption of the compounds MI4 on β-Si₃N₄(0001) with 6.0 NH₂ and 6.0 NH per nm², changing the central atom M", "Core levels after adsorption of TiI4 on the metals, nitrides and oxides that meet in selective deposition, changing the surface"], "slab": "The slab was cut from the bulk crystal, with five atomic planes. Its lowest layers are held at the bulk's places, and their cut bonds are capped with H. Its top was annealed with the learned potential PET-MAD-S 1.6, and r²SCAN+rVV10 then chose among several forms. Here its cell has 45 Si, 69 N, 45 H, Ti and 4 I in all, on 1.50 nm², which makes 0.67 of the added species per nm². The crystal's own narrow channels run straight through the slab, to its held back.", "definition": "A binding energy is the energy that takes one electron out of that atom's core shell, with the other electrons relaxed and the nuclei held, as in the main line of an X-ray photoelectron spectrum (XPS). It counts from the clean face's vacuum level, with the substrate's own lines held where they are on the clean face, as spectra are aligned in practice. A measured spectrum counts from the sample's Fermi level, and so lies several eV lower, so it's the distances between the lines here, the substrate's included, that compare with one. A shift is this line less the other, so that a positive one is a higher binding energy. Its initial-state part is the change in the depth of the shell's Kohn–Sham level without a hole, and its final-state part is the rest, which is negative where the hole is better screened. Satellites, multiplets and vibrations are left out.", "method": "Plane-wave PAW DFT in VASP 6.6.1, in r²SCAN, HSE06 and PBEsol, all on that one structure, with a cutoff of 450 eV, real-space projectors, Gaussian smearing of 0.05 eV, the Γ point, and the Coulomb kernel cut off across the vacuum. The PAW files are Si_GW, N_GW, H, Ti_sv and I. Each energy is the difference of two self-consistent total energies, with and without the hole (ΔSCF). The hole is spherical and has no spin, and the rest of the core is frozen. The runs have no spin. The electron leaves the slab. Our own classical correction turns the thin slab, with a hole in every cell, into a thick solid with one hole. It treats the hole as a charge in a layered dielectric (after Komsa and Pasquarello, Phys. Rev. Lett. 110, 095505, 2013), whose permittivity is the slab's own answer to a field in r²SCAN. With a hole the bands' fillings are held, with few or no empty bands, so VASP's warnings of too few bands and of their order are expected. The energy is minimised until a step gains under 3 meV, or for at most 16 steps (twice, if those still gain over 30), in PBEsol from the ground state's orbitals, and then in each other functional from the last one's. That aims at the state which grows out of the ground state, though where the hole pulls an empty level down, electrons can drift into it. Charges are Bader's, from critic2, and count the hole's own. They're only a rough guide to a shift, since a hole makes its atom's basin swell, and the border between two atoms of one element moves easily. So a species' gain of Bader electrons overstates what the hole draws from the slab, most of all where its atom is bonded to the surface. A bond here is a distance within about 0.4 Å of the sum of two covalent radii.", "scale": "The calculation gives only differences, so each functional is made to match one measured line of each element, which no shift depends on: Ti 2p3/2 at 453.8 eV from the Fermi level in titanium (as given by the X-Ray Data Booklet), with HSE06 made to match r²SCAN on TiCl4 gas instead; I 3d5/2 at 627.56 eV in HI gas (as given by Beach, 1985); N 1s at 405.52 eV in NH3 gas (as given by Jana and Herbert, 2023); Si 2p3/2 at 107.1 eV in SiH4 gas (our estimate from the 107.3 eV that Ozaki et al., 2016 give for Si 2p, which we take for the doublet's centre). ", "known_errors": "Our lab check was on OH, water and small molecules on oxides, half of them on TiO₂. r²SCAN missed 14 measured shifts between two lines of one element in one sample by 0.30 eV on average, or 11% of their mean size (HSE06 by 0.31 eV and PBEsol by 0.29 eV), and by 1.1 at most, and had the right sign in 14 of the 14 of 0.2 eV or more. It missed 4 distances between lines of unlike elements by 0.34 eV on average, or 0.16% (HSE06 by 0.26 eV and PBEsol by 0.53 eV), and by 0.5 at most. That met our own marks. It had no case like this one, with such a species on this sort of substrate, so these values' errors may be larger. A transition metal's own line in a compound is less sure: r²SCAN missed 6 measured shifts of Ti, Cr, Fe and Co between gases by 0.45 eV on average, or 18% (HSE06 by 0.30 eV). The scale of Ti is set in a metallic crystal, and carries over to other materials less well. On such scales r²SCAN's binding energies of gases were off from measurements by -0.1 to +0.1 eV for Sn, -1.2 to -0.3 eV for Ti, -1.1 to -0.3 eV for Cr, +0.3 to +0.4 eV for Fe and +0.2 to +0.9 eV for Co (at most 0.3%), and no other element was tested. A distance between such a line and another element's has that error too, and shifts between like compounds should be surer. On the molecules by which we chose the PAW files, r²SCAN's shifts differed on average from those of all-electron PySCF, whose whole core relaxes, by 0.09 eV for Ti (3%; 3 molecules; 0.10 eV in the final-state part alone), 0.05 eV for I (1%; 3 molecules; 0.32 eV in the final-state part alone), 0.04 eV for N (1%; 8 molecules; 0.02 eV in the final-state part alone) and 0.18 eV for Si (7%; 6 molecules; 0.11 eV in the final-state part alone). In tests on a few insulators and semiconductors, a line moved by 0.03 eV on average and 0.16 at most with the holes twice as far apart, at the same coverage (21 holes, in PBEsol); by 0.03 eV on average and 0.10 at most with a thicker slab (9 holes, in PBEsol); by 0.01 eV on average and 0.08 at most with a finer k-mesh (15 holes, in PBEsol); by 0.03 eV on average and 0.13 at most with a cutoff of 600 eV and exact projectors (9 holes, in r²SCAN). Between our thin slabs of one compound, the distance of the substrate's own lines from each other varies by up to about 0.4 eV (0.7 in SrTiO₃). No shift of a surface species from a free molecule was checked against measurements, and such a one also has the error of the face's vacuum level. The lines are for this coverage, and include the field of the species in the other cells. In three PBEsol tests outside metals, a quarter of the coverage moved a line by 0.14 to 0.37 eV, or 14 to 27% of the species' change to the vacuum level. A line also depends on its structure: bonds 0.02 Å shorter moved one molecule's Hf 4f by 0.22 eV.", "substrate": {"about": "Its own lines are of a hole on one atom near the clean slab's middle, which is only 4 Å under its outermost atoms, moved by their initial-state shifts to the mean of that element's atoms there.", "binding_energy_eV": {"Si 2p3/2": {"r²SCAN": 104.67, "HSE06": 104.68, "PBEsol": 104.55}, "N 1s": {"r²SCAN": 400.42, "HSE06": 400.44, "PBEsol": 400.55}}, "standard_deviation_of_those_atoms'_levels_in_r²SCAN_eV": {"Si": 0.05, "N": 0.1}, "electronic_permittivity_in_the_slab's_middle_in_r²SCAN": 4.0, "change_of_the_vacuum_level_from_the_clean_face's_in_r²SCAN_eV": 2.17}, "lines": [{"line": "Ti 2p3/2", "atom": "Ti1", "which_is": "Ti in TiI4, bonded to 4 I, and to N of the surface", "atoms_like_it_with_itself": 1, "bond_lengths_ang": {"I": [2.68, 2.69, 2.69, 2.76], "surface N": [1.92]}, "height_over_the_clean_face's_outermost_heavy_atom_ang": 2.0, "doubt": "Its energy was slow to settle, probably as electrons drifted into a level that the hole pulls down. So every functional's value may include some or all of that transfer, and a measured line may be split, or lie higher. ", "binding_energy_eV": {"r²SCAN": 460.11, "HSE06": 460.13, "PBEsol": 459.81}, "shifts": [{"from": "free TiI4's Ti bonded to 4 I", "eV": {"r²SCAN": -3.04, "HSE06": -2.95, "PBEsol": -3.01}, "initial-state_part_in_r²SCAN_eV": -1.92, "final-state_part_in_r²SCAN_eV": -1.12}], "in_r²SCAN": {"bader_charge_without_and_with_the_hole_e": [1.8, 1.46], "species'_gain_of_bader_electrons_with_the_hole": 0.43, "correction_for_the_hole's_images_already_included_eV": 2.34}}, {"line": "I 3d5/2", "atom": "I2", "which_is": "I in TiI4, bonded to Ti", "atoms_like_it_with_itself": 4, "bond_lengths_ang": {"Ti": [2.69]}, "hydrogen_bonds": ["accepted from N, 2.66 Å from the H"], "height_over_the_clean_face's_outermost_heavy_atom_ang": 3.1, "binding_energy_eV": {"r²SCAN": 622.53, "HSE06": 622.58, "PBEsol": 622.62}, "shifts": [{"from": "free TiI4's I bonded to Ti", "eV": {"r²SCAN": -3.62, "HSE06": -3.62, "PBEsol": -3.56}, "initial-state_part_in_r²SCAN_eV": -2.76, "final-state_part_in_r²SCAN_eV": -0.86}], "in_r²SCAN": {"bader_charge_without_and_with_the_hole_e": [-0.52, 0.08], "species'_gain_of_bader_electrons_with_the_hole": 0.18, "range_of_the_like_atoms'_initial-state_shifts_from_this_one_eV": [-0.09, 0.1], "correction_for_the_hole's_images_already_included_eV": 2.47}}, {"line": "N 1s", "atom": "N3", "which_is": "surface N bonded to H and Si, and to Ti of the species", "atoms_like_it_with_itself": 1, "bond_lengths_ang": {"H": [1.03], "Si": [1.75], "species Ti": [1.92]}, "hydrogen_bonds": ["accepted from N, 1.92 Å from the H"], "height_over_the_clean_face's_outermost_heavy_atom_ang": 0.1, "binding_energy_eV": {"r²SCAN": 400.85, "HSE06": 400.92, "PBEsol": 400.94}, "shifts": [{"from": "the substrate's own line", "eV": {"r²SCAN": 0.43, "HSE06": 0.48, "PBEsol": 0.39}, "initial-state_part_in_r²SCAN_eV": 0.76, "final-state_part_in_r²SCAN_eV": -0.33}], "in_r²SCAN": {"bader_charge_without_and_with_the_hole_e": [-1.69, -1.46], "correction_for_the_hole's_images_already_included_eV": 2.28}}, {"line": "N 1s", "atom": "N4", "which_is": "surface N bonded to 2 H and 2 Si", "atoms_like_it_with_itself": 1, "bond_lengths_ang": {"H": [1.04, 1.05], "Si": [1.82, 1.84]}, "hydrogen_bonds": ["donated to N, 1.97 Å from the H", "donated to N, 1.92 Å from the H"], "height_over_the_clean_face's_outermost_heavy_atom_ang": -1.4, "binding_energy_eV": {"r²SCAN": 403.05, "HSE06": 403.12, "PBEsol": 402.98}, "shifts": [{"from": "the substrate's own line", "eV": {"r²SCAN": 2.63, "HSE06": 2.69, "PBEsol": 2.43}, "initial-state_part_in_r²SCAN_eV": 2.19, "final-state_part_in_r²SCAN_eV": 0.44}], "in_r²SCAN": {"bader_charge_without_and_with_the_hole_e": [-1.82, -1.56], "correction_for_the_hole's_images_already_included_eV": 2.11}}], "agreement_of_the_functionals": {"shifts_whose_sign_they_agree_on": 4, "shifts_whose_sign_they_disagree_on": 0, "their_mean_span": "0.13 eV, or 5% of the shifts' mean size"}, "clean_face's_top_atoms'_binding_energies_in_r²SCAN_eV": ["N bonded to 2 H and Si, 0.0 Å deep: 402.16", "N bonded to H and 2 Si, 1.5 Å deep: 400.95", "N bonded to 3 Si, 1.2 Å deep: 400.59", "N bonded to 3 Si, 2.9 Å deep: 400.64"], "structure": {"about": "In Å, with z along the outward normal. The atoms with lines are numbered, and the rest of the species and the slab's nearest atoms follow.", "cell_ang": [[13.158, 0.0, 0.0], [-6.579, 11.395, 0.0], [0.0, 0.0, 22.0]], "atoms": ["Ti1 0.00 0.00 0.00", "I2 1.21 2.14 1.10", "N3 0.08 0.01 -1.92", "N4 0.25 -2.40 -3.41", "I -2.32 1.25 0.49", "I 2.44 -1.27 0.26", "I -1.09 -2.22 1.04", "H 1.08 -0.21 -1.99", "H -0.18 -1.68 -2.79", "H 1.10 -2.67 -2.86", "Si -0.39 0.90 -3.36", "Si 0.78 -1.51 -4.91", "Si -0.84 -3.87 -3.41", "H 1.95 3.33 -1.17", "N 0.28 -5.15 -3.29", "H -3.27 -0.02 -1.77", "N -1.71 -3.71 -4.88", "N 2.48 -1.35 -4.77", "N 0.02 0.02 -4.84", "N 0.28 2.47 -3.29", "H -1.32 -4.00 -1.14", "N -2.08 1.06 -3.46", "H -1.36 3.36 -1.17", "N -1.80 -3.86 -2.02", "N 0.27 -2.36 -6.32", "N 2.33 -3.98 -2.04", "H 2.88 0.64 -2.63", "Si 1.99 -4.94 -3.42", "H -2.45 1.69 -2.75", "H 5.13 -0.59 -1.22", "N 2.46 -4.12 -4.88"]}, "run_times": ["the ground state of a slab in VASP, in PBEsol and then r²SCAN and then HSE06, with its answer to a field (164 atoms): 1,182 s on 16 vCPUs (Intel Xeon).", "a core hole of a slab in VASP, in PBEsol and then r²SCAN and then HSE06, 4 runs (164 atoms): 1,095 to 1,591 s each on 16 vCPUs (AMD EPYC)."]}